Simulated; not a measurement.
{"formula": "Mg3ZnO4", "space_group": "Cmmm", "property": "point defect", "of": {"defect": "Li on Zn's site"}, "method": {"name": "HSE06 supercell at one k-point, with the atoms held where r²SCAN left them after a search in PBEsol, and corrected for its size", "program": "VASP 6.6.1, with our DFT code for the band gap and the permittivities, and pydefect 0.10.1 for the correction", "known_error": "Only two deep acceptors' levels were checked, which were 0.06 and 0.13 eV deeper than measured; it binds localised holes less deeply than our study in r²SCAN, by up to 2 eV in the widest gaps."}, "notes": ["Charges from +1 to −1 were calculated, in a supercell of 96 atoms whose images lie 10.3 Å apart. There, at one mean-value k-point, away from Γ, VASP relaxed nine defect structures with PBEsol, and then, with r²SCAN, the best at each charge that the defect held. A relaxation stops, often at its first step in the second functional, once it is predicted to gain under 4 meV more in the first or 8 meV in the second, and that gain is counted. One that runs out of steps may have up to 50 meV left. The size correction (after Kumagai and Oba) uses a static permittivity of 12.0 to 12.8 by axis.", "Only the nearest neighbours are listed, so longer bonds may be left out.", "The remaining notes are on the crystal's structure and ground state.", "The gap in r²SCAN is typically 20 to 30% too narrow, by our tests."], "caution": "Some of these results are doubtful; see the notes after them.", "structure": {"cell": {"a": 5.965, "b": 8.44, "c": 2.987}, "sites": [["Mg", "2a", 0, 0, 0], ["Mg", "4f", 0.25, 0.25, 0.5], ["Zn", "2b", 0.5, 0, 0], ["O", "4h", 0.2452, 0, 0.5], ["O", "4i", 0, 0.2473, 0]], "relaxed_in": "r²SCAN", "starting_structure": "a calculated one from the Alexandria database"}, "values": {"host_band_gap_eV": 5.29, "stable_charges": [0, -1], "further_charges_may_be_stable": true, "transition_levels": [{"charges": "0/-1", "above_valence_band_eV": null, "below_conduction_band_eV": null}]}, "ground_state": {"method": "r²SCAN", "program": "our DFT code", "energy_above_hull_meV_per_atom": 24, "magnetic_order": "none"}, "notes_on_the_results": {"notes": ["VASP then ran HSE06 on two of the defect's structures and on the perfect cell, with the atoms held. Those are the states that were stable in r²SCAN or might become so, and the hybrid hasn't tested any other charge. The valence-band top is the perfect cell's highest level, moved by r²SCAN's step from its k-point to the true top, and the gap of 5.3 eV is HSE06's by our DFT code.", "As the Fermi level rises through the gap, the defect's charge goes from 0 to −1. (0/−1) isn't settled: at a charge of 0, the study in r²SCAN, with self-interaction taken out, traps its hole, and the hybrid binds it less than that study does, and by under 0.6 eV if at all, on a structure from that study. It isn't known whether the defect can turn positive.", "Counting from the valence-band top, the study from r²SCAN's energies, in the same gap, has (0/−1) at 1.06 eV. That study's energy at a charge of 0 isn't plain r²SCAN's, whose self-interaction tends to spread a carrier. The trapped hole's energy is taken from its orbital, as calculated in the same structure without that carrier.", "At a charge of −1, it has 6 O at 2.14 to 2.18 Å, where Zn had 6 O at 2.13 Å.", "With self-interaction taken out, the study in r²SCAN traps a hole 1.06 eV from the valence-band top, at a charge of 0. Methods can differ by half an eV or more on such a carrier, even on one structure.", "These further numbers aren't settled. A state at a charge of 0 isn't counted, since a carrier is bound less than in r²SCAN with its self-interaction taken out. If it is counted, then by HSE06's own states, at 0 and −1, (0/−1) lies 0.39 eV above the valence-band top. The energy of so spread a hole depends on the cell. At its one k-point, the perfect crystal's highest filled level lies 0.03 eV below the valence-band top, and the hole gains up to 0.14 eV by exchange with itself.", "No starting structure put a second hole into the first one's distortion, so a state with two may lie lower than any here, which would deepen its level or add one.", "HSE06 often makes so wide a gap too narrow, by a few tenths of an eV or, in the widest, by over 2 eV, so levels may lie further from one edge or both than is given, and one just inside the true gap may be missed.", "Another form of this crystal is 1 meV per atom lower, so this one may be unstable to a distortion that this supercell can't hold."]}, "run_times": {"this_property": ["Our DFT code, r²SCAN single point (8 atoms, 120 k-points): 3 s on 4 vCPUs (AMD EPYC).", "Our DFT code, HSE06 single point with band energies (8 atoms, 105 k-points, bands at 4 k-points): 17 s on 16 vCPUs (Intel Xeon).", "Our DFT code, r²SCAN single point with band energies (8 atoms, 250 k-points, bands at 4 k-points): 4 s on 4 vCPUs (AMD EPYC).", "Our DFT code, r²SCAN DFPT Γ-point phonons, permittivity and Born charges with their ground state (8 atoms, 120 k-points, further k-points of its own for the field's response): 10 s on 16 vCPUs (AMD EPYC).", "pydefect, finite-size charge corrections, 13 runs: 2 to 4 s each on 4 vCPUs (AMD EPYC), summing to 35 s.", "Its runs, timed or not, include those on the perfect crystal, and the semilocal search for the defect's structures."]}}